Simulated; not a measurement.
{"material": "amorphous SiO₂/largely crystalline HfO₂ with an oxide layer of 75% Mo and 25% In", "family": "dipole layers between amorphous silica and largely crystalline hafnia", "design": {"dopant": "Mo", "codopant": "In", "share": 25}, "added_cations_1e14_per_cm2": {"In": 1.81, "Mo": 5.44}, "method": "Learned potentials made this structure. NEP89 quenched the two films, and PET-MAD relaxed them, and then, with every mass set to 25 u, melted the middle of the stack at 5000 K, held it at 3200 K for 4.5 ps, cooled it to 1400 K in 9 ps and then to 100 K, and relaxed it. r²SCAN at 500 eV (PAW, Γ point, dipole correction) then relaxed it for up to 12 steps, towards 0.12 eV/Å. Atoms tagged 0 stayed where the potentials put them, and those tagged 2 moved as one body. The undoped stacks' and crystalline oxides' values were calculated beforehand in the DFT code, with the same PAW files. A threshold shift is the vacuum step of a blank, which is the same stack with a layer of HfO₂, less this stack's.", "check_against_measurements": "This method missed its check: for six elements, differences between mean shifts were 0.32 V off, where 0.25 was allowed and predicting no change gives 0.44. That supports a large change's direction, and not its size. The other quantities are unchecked. No measured shift was compared for In. No measured shift was compared for Mo.", "limits": "There is no silicon channel, gate metal or fixed charge, and the layer was put at the interface by hand. The potentials have no explicit long-range electrostatics. PET-MAD's energies favour large dipoles more than r²SCAN's do, so it probably exaggerates differences between layers. The slab's free faces can set its gap. The melt's height is fixed by an assumed volume for each oxide, which the added thickness mostly repeats.", "note": "This is one small glass. Its step scatters from glass to glass by 0.6 to 1.2 V, depending on the layer, so only the mean of many is a prediction. A state's shares are as the DFT code divides it among the atoms, and another division would give other shares.", "zero_of_the_shifts": "The blank only adds HfO₂ to HfO₂, which should shift nothing, yet its vacuum step lies 0.26 ± 0.05 V from that of the stack with no layer, for an unknown cause. So the zero of these shifts is unsure by about that much, and those from the blank were mostly more negative than the measured ones.", "threshold_shift_of_all_cells_V": {"mean": -0.289, "standard_error": 0.073, "cells": 125, "mean_from_the_stack_with_no_layer": -0.028}, "r2SCAN": {"vacuum_step_hafnia_less_silica_eV": -0.659, "slab_gap_eV": 1.969, "highest_filled_state_shares": {"O": 0.95, "Si": 0.0, "Hf": 0.05, "In": 0.0, "Mo": 0.0}, "lowest_empty_state_shares": {"O": 0.36, "Si": 0.01, "Hf": 0.04, "In": 0.0, "Mo": 0.59}, "threshold_shift_V": -0.68, "largest_force_left_eV_per_angstrom": 0.085, "dopants": {"In": {"effective_coordination_number": 4.33, "oxygen_bond_angstrom": 2.097, "share_of_its_oxygens_on_Si": 0.5, "share_of_its_oxygens_on_Hf": 0.5}, "Mo": {"effective_coordination_number": 3.99, "oxygen_bond_angstrom": 1.792, "share_of_its_oxygens_on_Si": 0.15, "share_of_its_oxygens_on_Hf": 0.58}}, "Si_O_Si_bridges": 44, "oxygens_on_one_Si": 8, "O_O_bonds": 0}, "structure_from_the_learned_potentials": {"cell_angstrom": [10.5, 10.5, 31.0], "elements": "O Si O O O O Si O O O Si O O O Si O O Si O Si O Si O O O Si O Si Si O Si Si O O O O Si O O O O O Si O O O O O Si Si Si Si O O O O O O O O Si O O Si Si Si O O Si O Si O Hf O O O Hf Hf Hf O O O Hf Hf O O O Hf Hf O O Hf O O O O Hf O O Hf Hf Hf O O O O O O Hf O Hf O O O O O Hf O Hf Hf O Hf O Hf O O O O O O Hf O Hf O O O O O Hf Hf O O O O O O O O O In O O Mo O O O Mo In O O O O Mo O O Mo O Mo Mo O O O O", "tags": "10101111011001011011101010001011110111000010000100101010010000010110110022222221112212211212111112211222112221112121212121212121221122121211121111111111111111111111111111111", "positions_angstrom": [[5.752, 2.751, 10.545], [9.276, 6.598, 9.084], [2.096, 9.89, 11.163], [2.996, 5.014, 5.367], [3.912, 1.109, 11.228], [8.225, 8.658, 11.958], [1.831, 4.59, 15.082], [0.504, 8.47, 14.933], [1.563, 6.036, 7.098], [8.636, 6.386, 10.572], [2.766, 8.634, 11.978], [9.256, 2.443, 7.652], [2.486, 1.594, 9.092], [2.735, 3.285, 14.702], [8.118, 1.306, 7.541], [9.319, 0.604, 12.374], [3.727, 5.749, 12.223], [5.619, 5.34, 8.638], [4.506, 3.161, 12.773], [2.952, 0.372, 10.168], [8.395, 2.62, 10.959], [3.418, 9.474, 7.621], [5.092, 4.177, 20.149], [8.483, 7.932, 8.566], [5.44, 3.792, 15.153], [4.455, 5.193, 6.07], [5.246, 6.572, 5.708], [1.819, 4.564, 6.435], [4.31, 2.989, 14.355], [4.248, 5.209, 7.728], [9.573, 2.206, 12.03], [1.36, 3.558, 10.438], [1.709, 5.54, 13.795], [1.195, 4.981, 11.238], [0.328, 7.123, 9.031], [4.169, 8.058, 11.297], [7.969, 10.194, 12.345], [3.017, 3.462, 10.586], [0.644, 3.569, 8.939], [4.739, 2.2, 7.784], [10.146, 8.079, 6.657], [4.772, 8.794, 7.046], [7.99, 7.028, 11.949], [6.522, 4.073, 8.119], [7.016, 1.912, 6.507], [3.622, 9.763, 9.224], [6.17, 6.789, 8.166], [6.914, 0.475, 11.385], [5.922, 2.996, 7.028], [5.887, 7.631, 6.793], [7.078, 1.809, 10.455], [8.675, 8.676, 7.14], [9.423, 3.048, 13.376], [8.685, 10.321, 7.189], [0.539, 2.428, 11.306], [0.257, 4.085, 6.332], [2.465, 3.141, 6.956], [7.236, 8.313, 17.828], [2.119, 8.528, 7.474], [7.323, 1.287, 8.955], [10.026, 3.853, 7.785], [3.101, 0.407, 6.888], [5.366, 3.873, 5.768], [4.888, 6.582, 11.423], [0.922, 7.451, 7.537], [4.286, 2.682, 11.257], [5.188, 5.574, 10.162], [9.201, 5.213, 8.185], [2.094, 5.878, 12.252], [3.039, 8.993, 13.553], [3.167, 1.871, 7.636], [7.318, 8.254, 6.303], [9.727, 2.464, 24.103], [8.372, 9.468, 25.564], [3.122, 5.964, 25.573], [8.372, 5.964, 25.565], [9.74, 5.963, 24.096], [7.071, 4.212, 25.202], [9.74, 9.466, 24.095], [9.59, 4.407, 19.71], [0.935, 6.005, 18.442], [1.062, 3.448, 18.069], [1.825, 7.714, 25.203], [7.077, 7.715, 25.195], [9.526, 6.023, 22.008], [8.314, 0.728, 23.613], [5.922, 2.466, 25.631], [8.467, 1.332, 17.969], [5.086, 9.595, 20.134], [3.064, 4.207, 23.622], [6.591, 7.077, 15.434], [1.818, 0.716, 25.21], [1.341, 4.536, 21.209], [4.251, 9.735, 21.954], [6.932, 2.542, 18.606], [2.719, 3.18, 19.716], [5.391, 6.231, 20.131], [0.67, 2.464, 25.633], [5.593, 4.212, 23.818], [2.472, 7.74, 18.72], [0.625, 2.875, 20.171], [4.488, 5.965, 24.101], [0.344, 4.212, 23.82], [5.932, 5.97, 25.623], [4.469, 7.908, 19.151], [9.752, 2.582, 21.928], [3.076, 7.717, 23.619], [5.592, 0.718, 23.819], [4.476, 2.466, 24.11], [3.452, 5.722, 18.962], [8.395, 4.225, 21.5], [1.633, 1.474, 21.254], [5.933, 9.463, 25.625], [4.335, 2.452, 21.947], [5.603, 7.716, 23.807], [4.186, 3.322, 17.551], [7.071, 0.717, 25.202], [7.174, 5.734, 21.028], [4.487, 9.466, 24.103], [5.629, 2.211, 20.273], [3.114, 2.467, 25.591], [0.374, 6.181, 20.414], [8.315, 4.206, 23.614], [9.968, 4.725, 17.52], [0.681, 5.968, 25.627], [2.747, 9.728, 19.915], [3.121, 9.468, 25.575], [7.267, 2.633, 21.424], [0.344, 0.719, 23.82], [3.063, 0.728, 23.624], [3.397, 4.172, 21.481], [0.582, 8.792, 18.36], [1.819, 4.212, 25.209], [8.364, 2.466, 25.582], [6.64, 0.339, 20.838], [0.355, 7.715, 23.81], [1.919, 0.173, 15.678], [8.327, 7.717, 23.609], [8.498, 0.8, 21.366], [8.177, 7.68, 21.496], [9.104, 9.468, 21.954], [0.68, 9.462, 25.626], [4.322, 5.937, 21.836], [9.584, 1.572, 19.66], [7.177, 10.21, 13.826], [9.287, 2.834, 17.191], [4.622, 1.35, 14.608], [1.288, 9.412, 22.19], [1.701, 7.411, 11.938], [6.299, 3.686, 16.994], [1.857, 7.346, 20.561], [8.089, 4.912, 16.294], [2.834, 4.245, 18.119], [6.365, 6.792, 12.047], [2.694, 8.132, 16.697], [9.198, 6.93, 17.237], [2.069, 9.048, 15.223], [9.03, 4.757, 14.317], [2.554, 5.11, 16.446], [9.307, 7.47, 19.853], [8.685, 6.364, 13.225], [6.213, 5.682, 18.026], [7.257, 6.773, 16.945], [5.33, 9.504, 15.913], [0.259, 4.557, 15.584], [6.023, 0.302, 15.123], [8.592, 9.916, 19.367], [2.463, 10.416, 21.577], [9.338, 8.794, 18.182], [6.945, 1.242, 16.305], [4.752, 0.799, 19.224], [6.382, 8.07, 20.761], [9.155, 10.064, 16.929]]}, "structure_after_r2SCAN": {"cell_angstrom": [10.5, 10.5, 31.0], "elements": "O Si O O O O Si O O O Si O O O Si O O Si O Si O Si O O O Si O Si Si O Si Si O O O O Si O O O O O Si O O O O O Si Si Si Si O O O O O O O O Si O O Si Si Si O O Si O Si O Hf O O O Hf Hf Hf O O O Hf Hf O O O Hf Hf O O Hf O O O O Hf O O Hf Hf Hf O O O O O O Hf O Hf O O O O O Hf O Hf Hf O Hf O Hf O O O O O O Hf O Hf O O O O O Hf Hf O O O O O O O O O In O O Mo O O O Mo In O O O O Mo O O Mo O Mo Mo O O O O", "tags": "10101111011001011011101010001011110111000010000100101010010000010110110022222221112212211212111112211222112221112121212121212121221122121211121111111111111111111111111111111", "positions_angstrom": [[5.755, 2.759, 10.487], [9.276, 6.598, 9.084], [2.086, 9.911, 11.145], [2.996, 5.014, 5.367], [3.922, 1.123, 11.206], [8.218, 8.654, 11.898], [1.862, 4.575, 14.993], [0.533, 8.469, 14.869], [1.563, 6.036, 7.098], [8.62, 6.37, 10.552], [2.767, 8.645, 11.935], [9.256, 2.443, 7.652], [2.486, 1.594, 9.092], [2.767, 3.282, 14.574], [8.118, 1.306, 7.541], [9.336, 0.573, 12.287], [3.718, 5.771, 12.187], [5.619, 5.34, 8.638], [4.564, 3.195, 12.7], [2.955, 0.38, 10.159], [8.396, 2.623, 10.94], [3.418, 9.474, 7.621], [5.164, 4.175, 20.0], [8.483, 7.932, 8.566], [5.494, 3.792, 15.054], [4.455, 5.193, 6.07], [5.246, 6.572, 5.708], [1.819, 4.564, 6.435], [4.351, 2.994, 14.274], [4.248, 5.209, 7.728], [9.578, 2.182, 11.995], [1.36, 3.564, 10.428], [1.721, 5.574, 13.747], [1.189, 4.991, 11.212], [0.328, 7.123, 9.031], [4.168, 8.068, 11.256], [7.973, 10.187, 12.293], [3.016, 3.475, 10.553], [0.644, 3.569, 8.939], [4.739, 2.2, 7.784], [10.146, 8.079, 6.657], [4.772, 8.794, 7.046], [7.984, 7.026, 11.925], [6.522, 4.073, 8.119], [7.016, 1.912, 6.507], [3.622, 9.763, 9.224], [6.17, 6.789, 8.166], [6.904, 0.481, 11.363], [5.922, 2.996, 7.028], [5.887, 7.631, 6.793], [7.077, 1.817, 10.443], [8.675, 8.676, 7.14], [9.403, 2.987, 13.358], [8.685, 10.321, 7.189], [0.547, 2.427, 11.29], [0.257, 4.085, 6.332], [2.465, 3.141, 6.956], [7.272, 8.32, 17.64], [2.119, 8.528, 7.474], [7.323, 1.287, 8.955], [10.026, 3.853, 7.785], [3.101, 0.407, 6.888], [5.366, 3.873, 5.768], [4.888, 6.595, 11.402], [0.922, 7.451, 7.537], [4.296, 2.698, 11.206], [5.19, 5.57, 10.158], [9.201, 5.213, 8.185], [2.088, 5.906, 12.209], [3.062, 9.012, 13.497], [3.167, 1.871, 7.636], [7.318, 8.254, 6.303], [9.813, 2.485, 23.949], [8.458, 9.489, 25.41], [3.207, 5.985, 25.42], [8.458, 5.984, 25.411], [9.826, 5.984, 23.943], [7.156, 4.232, 25.049], [9.825, 9.486, 23.941], [9.649, 4.408, 19.565], [0.983, 6.014, 18.299], [1.134, 3.451, 17.945], [1.911, 7.734, 25.05], [7.163, 7.735, 25.041], [9.602, 6.032, 21.856], [8.399, 0.749, 23.459], [6.008, 2.487, 25.478], [8.546, 1.294, 17.827], [5.174, 9.59, 19.99], [3.149, 4.227, 23.468], [6.623, 7.02, 15.289], [1.903, 0.737, 25.057], [1.416, 4.526, 21.044], [4.341, 9.746, 21.8], [7.007, 2.518, 18.48], [2.808, 3.147, 19.573], [5.477, 6.234, 19.987], [0.755, 2.485, 25.479], [5.678, 4.232, 23.665], [2.539, 7.734, 18.597], [0.693, 2.852, 20.038], [4.573, 5.985, 23.947], [0.43, 4.232, 23.666], [6.018, 5.99, 25.469], [4.538, 7.902, 19.016], [9.834, 2.61, 21.775], [3.162, 7.737, 23.465], [5.677, 0.739, 23.665], [4.561, 2.486, 23.956], [3.513, 5.709, 18.823], [8.46, 4.235, 21.356], [1.687, 1.463, 21.111], [6.019, 9.483, 25.471], [4.399, 2.466, 21.795], [5.688, 7.736, 23.653], [4.248, 3.263, 17.4], [7.156, 0.738, 25.048], [7.26, 5.743, 20.858], [4.573, 9.487, 23.949], [5.698, 2.206, 20.142], [3.199, 2.488, 25.438], [0.439, 6.178, 20.26], [8.4, 4.226, 23.461], [10.025, 4.708, 17.421], [0.766, 5.988, 25.474], [2.815, 9.716, 19.765], [3.207, 9.488, 25.421], [7.337, 2.642, 21.291], [0.429, 0.739, 23.666], [3.148, 0.749, 23.47], [3.467, 4.191, 21.336], [0.65, 8.794, 18.212], [1.905, 4.232, 25.056], [8.45, 2.487, 25.428], [6.727, 0.346, 20.678], [0.44, 7.736, 23.656], [1.937, 0.18, 15.638], [8.413, 7.737, 23.456], [8.572, 0.816, 21.225], [8.264, 7.694, 21.343], [9.18, 9.485, 21.787], [0.765, 9.482, 25.472], [4.406, 5.944, 21.686], [9.649, 1.57, 19.521], [7.21, 10.21, 13.776], [9.35, 2.811, 17.069], [4.648, 1.357, 14.517], [1.386, 9.412, 22.047], [1.692, 7.433, 11.883], [6.357, 3.674, 16.896], [1.92, 7.344, 20.426], [8.126, 4.889, 16.202], [2.925, 4.206, 18.008], [6.361, 6.8, 12.03], [2.773, 8.112, 16.573], [9.234, 6.91, 17.107], [2.094, 9.062, 15.16], [9.043, 4.726, 14.251], [2.603, 5.074, 16.344], [9.384, 7.481, 19.7], [8.702, 6.357, 13.182], [6.263, 5.674, 17.906], [7.293, 6.763, 16.808], [5.32, 9.473, 15.821], [0.297, 4.509, 15.481], [6.021, 0.28, 15.05], [8.654, 9.909, 19.174], [2.55, 10.417, 21.416], [9.412, 8.769, 18.0], [6.966, 1.198, 16.222], [4.814, 0.795, 19.087], [6.471, 8.073, 20.61], [9.228, 10.048, 16.755]]}, "run_times": ["melt and quench of 2 cells with the learned potential PET-MAD, 64 runs (173 atoms): 3,303 to 6,552 s each on 4 vCPUs (AMD EPYC).", "r²SCAN relaxation, 128 runs (173 atoms): 122 to 1,024 s each on 16 vCPUs (AMD EPYC, Intel Xeon).", "HSE06 single point, 3 runs (173 atoms): 577 to 1,211 s each on 16 vCPUs (AMD EPYC, Intel Xeon)."]}